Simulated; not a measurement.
{"material": "amorphous SiO₂/largely crystalline HfO₂ with an oxide layer of 75% V and 25% Zr", "family": "dipole layers between amorphous silica and largely crystalline hafnia", "design": {"dopant": "Zr", "codopant": "V", "share": 75}, "added_cations_1e14_per_cm2": {"V": 5.44, "Zr": 1.81}, "method": "Learned potentials made this structure. NEP89 quenched the two films, and PET-MAD relaxed them, and then, with every mass set to 25 u, melted the middle of the stack at 5000 K, held it at 3200 K for 4.5 ps, cooled it to 1400 K in 9 ps and then to 100 K, and relaxed it. r²SCAN at 500 eV (PAW, Γ point, dipole correction) then relaxed it for up to 12 steps, towards 0.12 eV/Å. Atoms tagged 0 stayed where the potentials put them, and those tagged 2 moved as one body. The undoped stacks' and crystalline oxides' values were calculated beforehand in the DFT code, with the same PAW files. A threshold shift is the vacuum step of a blank, which is the same stack with a layer of HfO₂, less this stack's.", "check_against_measurements": "This method missed its check: for six elements, differences between mean shifts were 0.32 V off, where 0.25 was allowed and predicting no change gives 0.44. That supports a large change's direction, and not its size. The other quantities are unchecked. No measured shift was compared for V. No measured shift was compared for Zr.", "limits": "There is no silicon channel, gate metal or fixed charge, and the layer was put at the interface by hand. The potentials have no explicit long-range electrostatics. PET-MAD's energies favour large dipoles more than r²SCAN's do, so it probably exaggerates differences between layers. The slab's free faces can set its gap. The melt's height is fixed by an assumed volume for each oxide, which the added thickness mostly repeats.", "note": "This is one small glass. Its step scatters from glass to glass by 0.6 to 1.2 V, depending on the layer, so only the mean of many is a prediction. A state's shares are as the DFT code divides it among the atoms, and another division would give other shares.", "zero_of_the_shifts": "The blank only adds HfO₂ to HfO₂, which should shift nothing, yet its vacuum step lies 0.26 ± 0.05 V from that of the stack with no layer, for an unknown cause. So the zero of these shifts is unsure by about that much, and those from the blank were mostly more negative than the measured ones. This layer's mean shift is negative from the blank and positive from the stack with no layer, so the calculation doesn't show which way it moves a threshold.", "threshold_shift_of_all_cells_V": {"mean": -0.141, "standard_error": 0.065, "cells": 125, "mean_from_the_stack_with_no_layer": 0.126}, "r2SCAN": {"vacuum_step_hafnia_less_silica_eV": -1.529, "slab_gap_eV": 2.538, "highest_filled_state_shares": {"Si": 0.0, "O": 0.94, "Hf": 0.04, "V": 0.01, "Zr": 0.0}, "lowest_empty_state_shares": {"Si": 0.0, "O": 0.25, "Hf": 0.03, "V": 0.71, "Zr": 0.01}, "threshold_shift_V": -0.072, "largest_force_left_eV_per_angstrom": 0.099, "dopants": {"V": {"effective_coordination_number": 3.83, "oxygen_bond_angstrom": 1.726, "share_of_its_oxygens_on_Si": 0.12, "share_of_its_oxygens_on_Hf": 0.58}, "Zr": {"effective_coordination_number": 5.79, "oxygen_bond_angstrom": 2.121, "share_of_its_oxygens_on_Si": 0.08, "share_of_its_oxygens_on_Hf": 0.5}}, "Si_O_Si_bridges": 46, "oxygens_on_one_Si": 4, "O_O_bonds": 0}, "structure_from_the_learned_potentials": {"cell_angstrom": [10.5, 10.5, 30.0], "elements": "Si Si Si Si O Si O O O O O O O O Si O Si O O O O Si Si O Si O Si Si O Si O Si O O Si O O Si Si O Si O O O Si O Si O O O O O O O O Si O O O Si O O O O O O Si O O O Si O O O O Hf Hf Hf O O Hf O Hf O Hf O O Hf O O Hf Hf O O Hf Hf O O Hf Hf O O O O Hf O O Hf O Hf O O Hf O O O O O O O Hf O O O O Hf Hf O O O O O Hf Hf O O O O O O O O Hf Hf O V O Zr O O V V O V O Zr O O O O O O O O O O O V V O O", "tags": "101101010100101010011001100100000010100100011100110111110010110101011110122222222111122111122121111111221112212121212212111211212211122212122222111111111111111111111111111", "positions_angstrom": [[5.178, 0.085, 12.204], [0.029, 0.477, 6.352], [3.373, 2.285, 11.635], [1.278, 1.137, 9.952], [0.359, 4.674, 5.713], [9.392, 2.637, 11.092], [9.82, 3.483, 7.735], [9.038, 1.225, 11.789], [0.684, 6.24, 7.923], [4.583, 10.055, 10.745], [0.181, 1.954, 5.701], [3.672, 9.9, 8.004], [10.088, 7.508, 10.151], [10.15, 7.222, 5.724], [4.337, 4.078, 9.54], [7.643, 7.976, 5.802], [10.301, 6.137, 9.288], [6.54, 6.491, 7.6], [8.519, 3.264, 5.432], [5.149, 9.805, 13.614], [0.904, 8.384, 12.167], [5.299, 6.483, 8.612], [2.772, 0.63, 7.403], [2.356, 3.562, 11.969], [8.242, 10.368, 11.393], [7.267, 3.893, 7.654], [9.726, 9.904, 8.873], [1.932, 4.798, 10.959], [4.418, 3.445, 8.103], [9.18, 8.419, 6.228], [9.658, 9.838, 5.553], [4.358, 3.107, 6.533], [4.987, 6.878, 5.521], [2.139, 1.494, 8.631], [9.284, 5.039, 13.207], [1.559, 10.446, 6.561], [6.747, 0.204, 11.83], [0.732, 6.16, 6.293], [6.57, 6.749, 6.012], [5.158, 7.989, 9.224], [3.713, 6.039, 6.184], [9.44, 8.628, 7.848], [3.912, 6.239, 7.788], [4.489, 2.905, 10.618], [4.042, 9.139, 9.507], [2.268, 6.169, 11.725], [8.556, 4.02, 8.609], [9.779, 0.637, 7.797], [4.365, 1.467, 12.614], [9.582, 6.471, 12.515], [2.232, 6.563, 5.791], [0.27, 2.342, 10.286], [5.408, 5.301, 9.716], [8.859, 9.013, 12.07], [8.344, 3.152, 9.956], [9.935, 7.846, 11.755], [7.074, 5.351, 5.361], [8.817, 5.601, 8.932], [9.481, 3.77, 12.228], [9.993, 3.36, 6.124], [0.458, 5.044, 10.319], [2.359, 1.108, 11.143], [3.708, 4.437, 5.836], [0.558, 10.172, 9.778], [3.584, 1.677, 6.444], [3.846, 8.025, 15.497], [7.146, 3.866, 6.03], [2.846, 4.659, 9.658], [2.762, 8.358, 10.205], [8.413, 10.096, 9.796], [2.319, 7.792, 11.659], [5.812, 2.971, 5.799], [0.391, 0.087, 20.71], [0.738, 6.698, 24.586], [7.741, 6.698, 24.579], [4.241, 0.079, 23.108], [5.99, 2.744, 24.209], [7.74, 0.081, 23.11], [5.99, 4.214, 22.816], [9.493, 6.743, 22.623], [9.49, 2.743, 24.215], [6.118, 0.931, 16.407], [1.218, 9.634, 18.962], [0.904, 5.471, 20.961], [9.156, 8.868, 20.71], [5.992, 6.742, 22.623], [9.491, 4.214, 22.825], [4.224, 4.369, 18.969], [2.312, 3.154, 18.805], [2.616, 5.694, 18.97], [7.432, 10.102, 17.52], [7.741, 5.329, 23.106], [7.736, 3.891, 24.636], [6.554, 5.05, 16.193], [0.741, 5.331, 23.111], [6.106, 2.875, 16.637], [4.313, 0.402, 20.969], [8.003, 0.162, 21.019], [0.752, 4.461, 19.244], [2.639, 1.858, 20.494], [3.35, 8.05, 12.889], [7.766, 2.779, 20.741], [2.487, 1.495, 22.626], [2.489, 9.467, 22.825], [9.516, 1.745, 20.449], [9.435, 5.836, 18.763], [2.12, 6.119, 14.806], [0.738, 0.081, 23.112], [5.992, 1.491, 22.626], [6.091, 6.692, 20.555], [2.487, 6.745, 22.628], [5.989, 5.478, 18.91], [4.24, 5.33, 23.107], [8.152, 2.921, 16.909], [4.242, 6.696, 24.581], [4.203, 5.825, 20.969], [9.49, 9.466, 22.82], [4.241, 3.889, 24.634], [2.834, 8.76, 19.871], [5.991, 9.463, 22.819], [6.077, 1.638, 20.435], [7.604, 5.326, 20.952], [7.584, 7.926, 20.958], [0.74, 1.449, 24.586], [6.26, 2.968, 18.768], [7.812, 4.3, 19.28], [2.49, 2.743, 24.212], [2.809, 0.597, 18.93], [7.739, 9.14, 24.636], [0.737, 9.141, 24.637], [5.255, 8.295, 19.707], [0.753, 8.135, 17.644], [2.311, 6.901, 20.539], [2.489, 7.994, 24.213], [4.241, 9.138, 24.635], [0.741, 3.891, 24.639], [6.008, 0.201, 19.009], [7.741, 1.448, 24.585], [0.464, 8.041, 20.266], [4.24, 1.447, 24.58], [2.49, 4.216, 22.822], [9.49, 1.494, 22.629], [5.991, 7.992, 24.209], [9.489, 7.992, 24.209], [3.286, 0.722, 15.928], [9.454, 1.719, 17.095], [0.633, 0.743, 17.826], [2.216, 1.928, 16.974], [4.172, 9.409, 17.644], [2.295, 3.476, 15.356], [3.509, 6.992, 14.293], [6.264, 4.914, 14.586], [9.612, 3.31, 19.02], [9.696, 7.354, 17.817], [4.877, 5.928, 14.07], [4.87, 9.936, 15.591], [10.26, 4.789, 14.462], [8.83, 0.418, 16.22], [8.743, 0.966, 18.684], [6.44, 8.905, 16.398], [8.77, 8.759, 18.606], [7.722, 5.137, 13.646], [9.056, 7.169, 16.388], [4.239, 3.404, 17.213], [4.345, 2.96, 20.473], [0.874, 4.975, 17.111], [0.269, 2.495, 16.265], [1.197, 4.698, 15.503], [4.402, 9.67, 19.229], [5.843, 3.299, 14.563], [0.819, 2.75, 20.737]]}, "structure_after_r2SCAN": {"cell_angstrom": [10.5, 10.5, 30.0], "elements": "Si Si Si Si O Si O O O O O O O O Si O Si O O O O Si Si O Si O Si Si O Si O Si O O Si O O Si Si O Si O O O Si O Si O O O O O O O O Si O O O Si O O O O O O Si O O O Si O O O O Hf Hf Hf O O Hf O Hf O Hf O O Hf O O Hf Hf O O Hf Hf O O Hf Hf O O O O Hf O O Hf O Hf O O Hf O O O O O O O Hf O O O O Hf Hf O O O O O Hf Hf O O O O O O O O Hf Hf O V O Zr O O V V O V O Zr O O O O O O O O O O O V V O O", "tags": "101101010100101010011001100100000010100100011100110111110010110101011110122222222111122111122121111111221112212121212212111211212211122212122222111111111111111111111111111", "positions_angstrom": [[5.194, 0.102, 12.175], [0.029, 0.477, 6.352], [3.368, 2.293, 11.636], [1.277, 1.142, 9.951], [0.359, 4.674, 5.713], [9.407, 2.649, 11.088], [9.82, 3.483, 7.735], [9.059, 1.237, 11.789], [0.684, 6.24, 7.923], [4.582, 10.066, 10.728], [0.181, 1.954, 5.701], [3.672, 9.9, 8.004], [10.09, 7.535, 10.127], [10.15, 7.222, 5.724], [4.338, 4.081, 9.538], [7.643, 7.976, 5.802], [10.3, 6.147, 9.286], [6.54, 6.491, 7.6], [8.519, 3.264, 5.432], [5.238, 9.806, 13.575], [0.914, 8.419, 12.139], [5.299, 6.483, 8.612], [2.772, 0.63, 7.403], [2.363, 3.583, 11.964], [8.25, 10.391, 11.384], [7.267, 3.893, 7.654], [9.726, 9.904, 8.873], [1.945, 4.824, 10.956], [4.418, 3.445, 8.103], [9.18, 8.419, 6.228], [9.658, 9.838, 5.553], [4.358, 3.107, 6.533], [4.987, 6.878, 5.521], [2.139, 1.494, 8.631], [9.34, 5.07, 13.173], [1.559, 10.446, 6.561], [6.752, 0.258, 11.773], [0.732, 6.16, 6.293], [6.57, 6.749, 6.012], [5.165, 7.988, 9.228], [3.713, 6.039, 6.184], [9.44, 8.628, 7.848], [3.912, 6.239, 7.788], [4.486, 2.908, 10.618], [4.049, 9.143, 9.493], [2.299, 6.2, 11.712], [8.556, 4.02, 8.609], [9.779, 0.637, 7.797], [4.361, 1.462, 12.606], [9.627, 6.494, 12.477], [2.232, 6.563, 5.791], [0.272, 2.353, 10.267], [5.41, 5.301, 9.717], [8.858, 9.032, 12.059], [8.347, 3.162, 9.964], [9.946, 7.878, 11.732], [7.074, 5.351, 5.361], [8.817, 5.601, 8.932], [9.536, 3.776, 12.226], [9.993, 3.36, 6.124], [0.469, 5.072, 10.323], [2.349, 1.121, 11.148], [3.708, 4.437, 5.836], [0.556, 10.179, 9.778], [3.584, 1.677, 6.444], [4.053, 7.996, 15.424], [7.146, 3.866, 6.03], [2.85, 4.666, 9.655], [2.76, 8.371, 10.174], [8.415, 10.113, 9.789], [2.326, 7.821, 11.636], [5.812, 2.971, 5.799], [0.56, 0.245, 20.556], [0.979, 6.92, 24.445], [7.983, 6.919, 24.438], [4.482, 0.301, 22.968], [6.231, 2.965, 24.068], [7.982, 0.302, 22.969], [6.232, 4.436, 22.675], [9.734, 6.964, 22.482], [9.731, 2.965, 24.075], [6.352, 1.014, 16.253], [1.405, 9.841, 18.8], [1.165, 5.679, 20.83], [9.426, 9.023, 20.61], [6.233, 6.963, 22.482], [9.732, 4.436, 22.684], [4.453, 4.548, 18.836], [2.559, 3.365, 18.715], [2.868, 5.903, 18.823], [7.679, 10.266, 17.393], [7.982, 5.55, 22.965], [7.978, 4.113, 24.495], [6.548, 5.123, 16.03], [0.982, 5.552, 22.971], [6.314, 2.955, 16.51], [4.552, 0.609, 20.828], [8.224, 0.375, 20.876], [0.987, 4.636, 19.143], [2.898, 2.065, 20.358], [3.369, 8.126, 12.847], [8.01, 2.987, 20.61], [2.728, 1.716, 22.486], [2.731, 9.689, 22.684], [9.741, 1.936, 20.299], [9.655, 6.05, 18.636], [2.17, 6.189, 14.704], [0.98, 0.303, 22.971], [6.234, 1.713, 22.485], [6.318, 6.873, 20.418], [2.728, 6.967, 22.487], [6.223, 5.653, 18.773], [4.482, 5.551, 22.966], [8.378, 3.097, 16.692], [4.483, 6.918, 24.441], [4.435, 5.972, 20.831], [9.731, 9.687, 22.679], [4.482, 4.11, 24.494], [2.981, 9.026, 19.81], [6.232, 9.685, 22.678], [6.36, 1.796, 20.279], [7.847, 5.531, 20.819], [7.795, 8.139, 20.717], [0.981, 1.67, 24.446], [6.538, 3.123, 18.611], [8.046, 4.504, 19.157], [2.732, 2.964, 24.071], [3.04, 0.793, 18.794], [7.98, 9.361, 24.496], [0.978, 9.362, 24.496], [5.347, 8.478, 19.745], [1.043, 8.333, 17.484], [2.571, 7.101, 20.39], [2.73, 8.215, 24.072], [4.482, 9.36, 24.495], [0.982, 4.113, 24.498], [6.216, 0.335, 18.869], [7.982, 1.67, 24.445], [0.684, 8.183, 20.082], [4.481, 1.668, 24.44], [2.732, 4.437, 22.682], [9.731, 1.716, 22.488], [6.232, 8.213, 24.068], [9.731, 8.214, 24.068], [3.517, 0.822, 15.867], [9.676, 1.929, 16.946], [0.841, 0.999, 17.729], [2.5, 2.11, 16.856], [4.352, 9.484, 17.578], [2.547, 3.63, 15.258], [3.578, 7.023, 14.21], [6.272, 4.932, 14.422], [9.841, 3.505, 18.858], [9.976, 7.565, 17.702], [4.865, 5.882, 13.853], [5.059, 9.959, 15.561], [10.327, 4.86, 14.427], [9.1, 0.596, 16.09], [8.906, 1.212, 18.522], [6.654, 8.996, 16.389], [9.12, 9.023, 18.483], [7.764, 5.176, 13.562], [9.298, 7.418, 16.286], [4.451, 3.432, 17.136], [4.612, 3.145, 20.323], [1.082, 5.137, 17.027], [0.521, 2.752, 16.138], [1.297, 4.713, 15.436], [4.575, 9.852, 19.149], [5.953, 3.294, 14.439], [1.046, 2.933, 20.603]]}, "run_times": ["melt and quench of 2 cells with the learned potential PET-MAD, 64 runs (171 atoms): 2,370 to 6,006 s each on 4 vCPUs (AMD EPYC, Intel Xeon).", "r²SCAN relaxation, 128 runs (171 atoms): 114 to 1,258 s each on 16 vCPUs (AMD EPYC, Intel Xeon).", "HSE06 single point, 3 runs (171 atoms): 1,173 to 1,382 s each on 16 vCPUs (Intel Xeon)."]}